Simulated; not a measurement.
{"formula": "SrFeO3", "space_group": "C2/m", "property": "magnetic ground state among collinear orders", "method": {"name": "r²SCAN+U (U = 2.5 eV on Fe)", "program": "dft", "known_error": "On oxides and halides with a U in our tests, it told rightly whether a magnet has a net moment or is an antiferromagnet in 158 of 184, missed measured ordered moments by 0.3 μB on average, and gave an order to 10 of 11 that really have none. Its competing phases and elements may have used any of our builds. Put on one zero, their energies agreed within 0.13 meV per atom in nine of ten, but about one magnetic run in fifty ended in another state."}, "notes": ["The moments are spins alone, and a site's is that within a sphere whose radius is about 0.4 of its atom's shortest bond.", "A label such as Fe1 counts that element's sites, in the structure's order.", "The polarisation is averaged over about 0.1 eV."], "caution": "Some of these results are doubtful; see the notes after them.", "structure": {"cell": {"a": 9.487, "b": 5.478, "c": 13.625, "beta": 90.99}, "sites": [["Sr", "4i", 0.0029, 0, 0.2524], ["Sr", "4i", 0.3316, 0, 0.4097], ["Sr", "4i", 0.3387, 0, 0.0897], ["Fe", "2a", 0, 0, 0], ["Fe", "2c", 0, 0, 0.5], ["Fe", "4i", 0.3266, 0, 0.8454], ["Fe", "4i", 0.3374, 0, 0.6569], ["O", "4i", 0.1501, 0, 0.9075], ["O", "4i", 0.1819, 0, 0.5731], ["O", "4i", 0.4864, 0, 0.7518], ["O", "8j", 0.0734, 0.254, 0.4133], ["O", "8j", 0.0958, 0.2472, 0.0755], ["O", "8j", 0.2448, 0.2688, 0.2601]], "relaxed_in": "r²SCAN+U (U = 2.5 eV on Fe)", "starting_structure": "a calculated one from the Alexandria database"}, "values": {"magnetic_order": "ferrimagnetic", "kind_of_order_is_decided_in_this_method": true, "net_moment_μB_per_formula_unit": 0.33, "magnetisation_T": 0.066, "site_moments_μB": {"Fe1": 3.53, "Fe2": -3.78, "Fe3": 3.62, "Fe4": -2.85, "O1": 0.1, "O2": -0.1, "O3": 0.08, "O4": -0.1, "O5": 0.11, "O6": 0.08}, "spin_polarisation_at_fermi_level_percent": 98, "whole_band_gap_of_the_insulating_spin_eV": 0.83, "list_of_orders": [{"order": "the ground state's order (spins opposed in all of the Fe3–Fe4 pairs at 2.57 Å, none of the Fe1–Fe3 pairs at 3.77 Å, none at 3.81 Å, none of the Fe2–Fe4 pairs at 3.82 Å and all of the Fe2–Fe3 pairs at 5.59 Å)", "energy_meV_per_magnetic_atom": -13.1}, {"order": "parallel spins", "energy_meV_per_magnetic_atom": 0}, {"order": "spins opposed in half of the Fe3–Fe4 pairs at 2.57 Å, none of the Fe1–Fe3 pairs at 3.77 Å, none at 3.81 Å, half of the Fe2–Fe4 pairs at 3.82 Å and none of the Fe2–Fe3 pairs at 5.59 Å", "energy_meV_per_magnetic_atom": 19.3}, {"order": "spins opposed in all of the Fe3–Fe4 pairs at 2.57 Å, all of the Fe1–Fe3 pairs at 3.77 Å, all at 3.81 Å, all of the Fe2–Fe4 pairs at 3.82 Å and none of the Fe2–Fe3 pairs at 5.59 Å", "energy_meV_per_magnetic_atom": 186}]}, "measured": ["Measured on SrFeO3 (Pm-3m): saturation moment per atom 0.7 μB (in a saturating field, 4 K, pulsed-field magnetization along [111])."], "ground_state": {"method": "r²SCAN+U", "program": "dft", "energy_above_hull_meV_per_atom": 24}, "notes_on_the_results": {"notes": ["By their coarse meshes of k-points, the list's energies can be several meV off.", "The crystal lies 24 meV per atom above another structure of this formula, one from the Materials Project in space group Pm-3m.", "Spins are opposed in all of the Fe3–Fe4 pairs at 2.57 Å. The pairs that O bridges at over 140° are Fe–O–Fe at 3.78 Å (165°) and 3.81 Å (172 to 175°), all parallel.", "This is the lowest state found from 43 collinear starts. The list's distances and energies, per Fe, are from rougher runs with fewer k-points, on the structure relaxed from parallel spins. With the two compared states relaxed and with the full k-points, this state lies 13.8 meV per Fe below parallel spins. The list leaves out further states, from +22 up.", "The electrons with a U may settle in several states, and this is the lowest that a search found in this cell.", "It is a half-metal, with its gap in the minority spin.", "The crystal comes out as a metal with its U, which suits insulators: a U favours moments, and an order of charges or orbitals that would open a gap can be missed."]}}